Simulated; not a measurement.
{"formula": "Rb2KGdI6", "space_group": "C2", "property": "refractive index and optical absorption", "method": {"name": "r²SCAN+rVV10 by independent particles, moved to HSE06's gap, without excitons, local fields, phonons or spin–orbit coupling", "program": "dft", "known_error": "We have no test on magnets, and in our tests on 54 other crystals with direct gaps over 1.2 eV, it missed the refractive index measured below the gap by 3% on average."}, "notes": ["In a magnet one shift for all transitions is crude, and those within an ion's own shell, which colour many such crystals, are missing. If p, d or f levels of I form a band edge, spin–orbit coupling mixes them, which can brighten a weak or forbidden transition, though not one that parity forbids. r²SCAN+rVV10 misplaces the f levels of Gd, so the transitions from or to them are unreliable.", "Spin–orbit coupling, which is left out, narrows the band gap by an estimated 0.41 eV, and may move the onsets by as much.", "The onsets rest on HSE06's gap, which is too narrow in such halides, and leave out excitons, which lower a real edge and so take back part of that error. In our tests on five, that gap lay from 1.5 eV under the measured edge of absorption to 0.3 above it.", "The remaining notes are on the crystal's structure and ground state.", "The gap of a halide in r²SCAN+rVV10 is typically 25 to 35% too narrow, by our tests.", "With spin–orbit coupling a gap in r²SCAN+rVV10 is usually too narrow, so it needn't be nearer the real one than the gap without.", "r²SCAN+rVV10 can choose the wrong magnetic order, or give one to a crystal that really has none."], "caution": "The crystal's structure or ground state is in some doubt; see the notes after the results.", "structure": {"cell": {"a": 8.869, "b": 14.78, "c": 8.007, "beta": 112.22}, "sites": [["Rb", "2a", 0, 0, 0], ["Rb", "2a", 0, 0.3247, 0], ["K", "2b", 0, 0.8459, 0.5], ["Gd", "2a", 0, 0.6588, 0], ["I", "4c", 0.1962, 0.6604, 0.7573], ["I", "4c", 0.2268, 0.8048, 0.2409], ["I", "4c", 0.2294, 0.5154, 0.2475]], "relaxed_in": "r²SCAN+rVV10", "starting_structure": "a calculated one, made by putting other elements into a structure from the Materials Project or the Crystallography Open Database and relaxing it with the learned potential PET-OMat"}, "values": {"refractive_index_at_long_wavelengths": 1.73, "electronic_permittivity": 3.01, "refractive_index_at_589_nm": 1.77, "birefringence_at_long_wavelengths": 0.006, "birefringence_at_589_nm": 0.006, "abbe_number": 29, "onset_of_direct_absorption_at_1_per_μm_eV": 4.43, "onset_above_band_gap_eV": 0.24, "onset_of_direct_absorption_at_10_per_μm_eV": 5.44, "direct_absorption_at_589_nm_per_μm": 0, "efficiency_of_an_ideal_solar_cell_0.5_μm_thick_by_direct_absorption_percent": 0.0}, "ground_state": {"method": "r²SCAN+rVV10", "program": "dft", "energy_above_hull_meV_per_atom": 57, "magnetic_order": "ferromagnetic", "kind_of_order_is_decided_in_this_method": false}, "notes_on_the_results": {"notes": ["Every transition is moved up by 1.58 eV, which makes the least direct gap 4.33 eV, as in HSE06. The band gap in HSE06 is 4.19 eV, and without phonons nothing is absorbed between the two.", "The transition across r²SCAN+rVV10's least direct gap, at Γ, is forbidden or nearly so: its Kane energy 2|p|²/m is under 0.01 eV. The first transition at that point whose mean Kane energy is 1 eV or more lies 1.24 eV higher.", "The polarisations' onsets lie close together: their spread, from where one reaches 1 per μm to where all do, is 0.01 eV.", "Up to 11 eV, the mean ε₂, smoothed by 0.1 eV, has peaks of 0.34 at 4.6 eV, 2.5 at 5.8 eV, 2.9 at 6.6 eV and 4.8 at 8.5 eV.", "The remaining notes are on the crystal's structure and ground state.", "The magnetic order is undecided, since the lowest states are too close to rank with confidence. The spins lie 8.0 Å or more apart and hardly couple, so they would be paramagnetic at all but the lowest temperatures."]}, "run_times": {"this_property": ["HSE06 single point with band energies (10 atoms, 20 k-points, bands at 4 k-points, spin-polarised): 41 s on 16 vCPUs (AMD EPYC).", "r²SCAN+rVV10 single point with independent-particle optics (10 atoms, 100 k-points, 168 bands, k·p interpolation between the k-points, spin-polarised): 2.5 min on 16 vCPUs (Intel Xeon).", "r²SCAN+rVV10 single point with independent-particle optics (10 atoms, 100 k-points, 1 k-point for the optics, 42 empty bands, spin-polarised): 3.4 min on 16 vCPUs (Intel Xeon).", "Together these used 1.8 vCPU-hours."]}}